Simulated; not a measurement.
{"step": "2 NH* → NH2* + N*", "face": "Mo(110)", "about": "Part of a network of reactions for the thermal atomic layer deposition of Mo on itself. The slab was cut from the crystal at rev-vdW-DF2's lattice (a = 3.149 Å), and is 6.7 Å thick, with its lowest 50% of atoms held. In rev-vdW-DF2's tests of this slab with Cl, CO and an adatom, a finer k-mesh than the energies' moved an energy of adsorption by up to 0.03 eV (1.5%), a wider cell (where the site was the same) by 0.02 eV (0.8%), and more held layers by 0.02 eV (0.9%), where the percentages are of those energies' mean size. ", "method": "Plane-wave PAW DFT in our DFT code. rev-vdW-DF2 made the structures and vibrations, from starts that learned potentials proposed, and r²SCAN+rVV10, optB88-vdW and RPBE are single points on those structures. optB88-vdW is close kin to rev-vdW-DF2, so their agreement shows little, and RPBE has no dispersion, so it binds large fragments too weakly. A star marks what is adsorbed. Each fragment is alone in its cell on a clean face, where a film that grows is crowded and rough. Energies are electronic, with no zero-point energy unless they say so. The slab is Mo64, with its lowest 32 atoms held, in a cell of 1.12 nm² by 22.5 Å, with a dipole correction. Its k-mesh is 2×2 shifted for structures and 3×3 for energies, which are extrapolated from a Gaussian smearing of 0.2 eV. Each energy had a search for lower electronic states. rev-vdW-DF2's also tested for a magnet, and the other methods have spin only where it found one. Wavenumbers are with the slab held still, so by the reduced mass the stretch of a bond to one of its atoms is too low, by up to about half where that atom is much the lighter. Reactants and products are each at their lowest found, and apart, from runs that aren't among those timed here. Atoms count as bonded within 1.22 times the sum of their covalent radii plus 0.1 Å, and hollows of different stacking aren't told apart.", "search": "The learned potential PET-MAD began 18 scans and 40 guesses with the bonds half made, and refined the lowest, which it also tried at 24 other places. Another learned potential climbed from 32 copies of the lowest tops. DFT tried 1 of the lowest paths, and a lower one may exist. Moves between sites and conformers are taken to be faster than the step. One calculator jumped between all these structures, which is the likely cause of any warning on its trajectory's energy.", "known_errors": ["Against 15 barriers of small molecules on Ru, Rh, Ir and NiAl, derived from measurements (three are those of functionals that match molecular beams, one of them RPBE), the mean absolute error was 0.41 eV (46% of the mean size) in rev-vdW-DF2, 0.50 (55%) in r²SCAN+rVV10, 0.35 (39%) in optB88-vdW and 0.16 (18%) in RPBE. On average rev-vdW-DF2 put the 7 from the gas 0.56 eV (77%) too low, the 5 splittings on the surface 0.29 eV (31%) too low and the 3 recombinations 0.28 eV (22%) too high. In rev-vdW-DF2, 29 differences between them of over 0.2 eV (0.87 on average) were 58% off, and 86% had the right sign. So rev-vdW-DF2 missed our pass mark (0.2 eV and 25%, with differences under 50% off and 85% right in sign). RPBE met it. Trends between faces are barely tested. No measured case had a halogen, a precursor or a large ligand, or was on Mo or a silicide.", "A random 162 steps were searched again on PET-MAD alone, about three times as hard and from another seed. In rev-vdW-DF2 its top was over 0.1 eV lower (about 14% of a typical barrier) in 24, and that much higher in 11. Only 10 of the lower ones were converged saddles that lead to the products, and those were at most 0.5 eV lower.", "As a test of the program alone, VASP made r²SCAN+rVV10 single points on the same structures for 1099 steps of smaller fragments without spin. Its barriers differed from our DFT code's by a mean 0.004 eV (0.6% of their mean size), and by at most 0.03."], "outcome": "The top is a saddle that was converged on DFT's forces, with a negative curvature along its mode. DFT relaxations from its two sides gave the structures before and after it. Those could stop at 0.05 eV/Å, so either may be a shelf and no true minimum.", "top_above_the_reactants_eV": {"rev-vdW-DF2": 1.53, "r²SCAN+rVV10": 1.61, "optB88-vdW": 1.59, "RPBE": 1.57, "range": "0.08 eV, 5% of their mean size (0.08 eV without RPBE)"}, "reaction_energy_eV": {"rev-vdW-DF2": 0.72, "r²SCAN+rVV10": 0.78, "optB88-vdW": 0.7, "RPBE": 0.61, "range": "0.17 eV, 24% of their mean size (0.08 eV without RPBE)", "signs": "agree"}, "rates": {"about": "By transition-state theory, at kT/h over the highest in free energy of the top and the two sides, with no tunnelling, diffusion or count of equivalent paths. Where two fragments meet, a constant is per site, and is to be multiplied by both coverages. The adsorbate's atoms vibrate harmonically on a rigid slab, with imaginary modes and those under 50 cm⁻¹ raised to that, which understates the entropy of what is loosely bound.", "°C": [200, 300, 400], "forward": {"rev-vdW-DF2_zero_point_change_to_the_top_eV": -0.12, "rev-vdW-DF2_prefactor_over_the_top_at_300_°C_per_s": "5.9e+12", "log10_rate_constant_per_s": {"rev-vdW-DF2": [-2.3, 0.4, 2.2], "r²SCAN+rVV10": [-3.1, -0.3, 1.7], "optB88-vdW": [-2.9, -0.1, 1.8], "RPBE": [-2.7, 0.0, 1.9], "range": [0.8, 0.7, 0.5], "range_without_RPBE": [0.8, 0.7, 0.5]}}, "backward": {"rev-vdW-DF2_zero_point_change_to_the_top_eV": -0.16, "rev-vdW-DF2_prefactor_over_the_top_at_300_°C_per_s": "3.7e+12", "log10_rate_constant_per_s": {"rev-vdW-DF2": [5.6, 6.8, 7.7], "r²SCAN+rVV10": [5.3, 6.6, 7.5], "optB88-vdW": [4.7, 6.1, 7.1], "RPBE": [4.0, 5.5, 6.6], "range": [1.6, 1.3, 1.1], "range_without_RPBE": [0.9, 0.7, 0.6]}}}, "in_rev-vdW-DF2": {"apart": {"NH*": "N to 3 Mo", "NH2*": "N to 2 Mo", "N*": "N to 3 Mo"}, "along_the_path": {"before": {"eV_against_the_top_on_the_structures_mesh": -1.5, "parting_N3–H4_Å": 1.03, "forming_N1–H4_Å": 3.44, "bonded": "N to 4 Mo; N to 3 Mo"}, "top": {"eV_against_the_top_on_the_structures_mesh": 0.0, "parting_N3–H4_Å": 1.37, "forming_N1–H4_Å": 1.32, "bonded": "N to 3 Mo (×2); H to 1 Mo"}, "after": {"eV_against_the_top_on_the_structures_mesh": -0.59, "parting_N3–H4_Å": 2.27, "forming_N1–H4_Å": 1.03, "bonded": "N to 2 Mo; N to 3 Mo"}}, "at_the_top": {"bonds_to_the_slab_Å": {"N1–Mo(s)": [2.13, 2.17, 2.28], "N3–Mo(s)": [2.0, 2.05, 2.08], "H4–Mo(s)": [1.99]}, "own_bonds_Å": {"N1–H2": 1.03, "N1–H4": 1.32}, "bader_charge_e": -1.78, "bader_charges_e": {"N1": -1.32, "H2": 0.38, "N3": -1.27, "H4": 0.42}, "work_function_eV": {"clean": 4.84, "with_it": 4.62}, "d_band_centre_of_the_bonded_atoms_when_clean_eV": -0.21, "largest_move_of_a_slab_atom_Å": 0.2, "wavenumbers_cm-1": "1542i 285 350 411 467 490 563 674 715 979 1513 3361", "structure_Å": "N1 0.00 0.00 1.45; H2 0.38 0.09 2.40; N3 -2.59 0.12 1.23; H4 -1.30 0.01 1.69; Mo(s) -1.21 1.16 0.07; Mo(s) -0.09 -1.62 0.07; Mo(s) 1.52 1.00 0.08; Mo(s) -3.95 1.10 0.06; Mo(s) -2.93 -1.49 0.10"}}, "run_times": ["a search for a fragment's poses with the learned potential PET-MAD (66 atoms): 68 s on 16 vCPUs (AMD EPYC).", "a search for a step's saddles with the learned potential PET-MAD (68 atoms): 389 s on 16 vCPUs (AMD EPYC 9755).", "rev-vdW-DF2 search for a saddle and its ends in our DFT code, with the learned potential PET-MAD choosing the steps (68 atoms): 872 s on 16 vCPUs (AMD EPYC 9755).", "rev-vdW-DF2 relaxation of a slab in our DFT code (64 atoms): 29 s on 16 vCPUs (AMD EPYC).", "rev-vdW-DF2 single point on a slab in our DFT code, with a search for lower electronic states, 3 runs (64 to 68 atoms): 19 to 624 s each on 16 vCPUs (AMD EPYC, AMD EPYC 9755).", "r²SCAN+rVV10 single point on a slab in our DFT code, with a search for lower electronic states, 2 runs (64 to 68 atoms): 123 to 319 s each on 16 vCPUs (AMD EPYC, AMD EPYC 9755).", "optB88-vdW single point on a slab in our DFT code, with a search for lower electronic states, 2 runs (64 to 68 atoms): 37 to 82 s each on 16 vCPUs (AMD EPYC, Intel Xeon 6975P-C).", "RPBE single point on a slab in our DFT code, with a search for lower electronic states, 2 runs (64 to 68 atoms): 32 to 57 s each on 16 vCPUs (AMD EPYC, Intel Xeon 6975P-C).", "searches for saddles and their ends with a learned potential, and not DFT (68 atoms): 17 s on one shared H100.", "rev-vdW-DF2 force constants of an adsorbate by finite differences in our DFT code (68 atoms): 647 s on 16 vCPUs (AMD EPYC 9755)."]}